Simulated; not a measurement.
{"formula": "Ag2In2GeSe6", "space_group": "Cc", "property": "an insulator's quasiparticle gap, as photoemission measures it", "method": {"name": "G₀W₀, starting from the crystal as relaxed in r²SCAN+rVV10", "program": "dft", "settings": {"start": "PBE"}, "as_run": ["G₀W₀ from PBE, by the DFT code, on the structure that r²SCAN+rVV10 relaxed in the DFT code, with the screening's full dependence on frequency and without spin–orbit coupling or phonons."], "by_quantity": ["band gap, least direct gap: G₀W₀ from PBE"], "in_general": "One step of many-body perturbation theory corrects a starting functional's band edges for screened exchange and correlation. Excitons, phonons and spin–orbit coupling, which usually lower absorption edges, are left out. Started from r²SCAN it averaged 0.1 eV above 24 simple solids' measured gaps, and started from HSE06 0.3, scattering by 0.2. From r²SCAN, shallow filled d levels left gaps too narrow, by 1.4 eV in CuCl and 0.5 in ZnO, probably partly because our basis is incomplete. The DFT code calculates the quasiparticle levels. Our own scripts extrapolate them in plane waves and k-points, interpolate the corrections onto the crystal's denser bands, and for heavy atoms may estimate spin–orbit coupling from its effect in r²SCAN.", "caveats": ["One step of GW depends on its start. From PBE it usually leaves gaps too narrow, most with shallow filled d levels, or where it more than doubles PBE's gap."]}, "notes": ["G₀W₀ from PBE, by the DFT code, on the structure that r²SCAN+rVV10 relaxed in the DFT code, with the screening's full dependence on frequency and without spin–orbit coupling or phonons."], "values": {"band_gap_by_G₀W₀_from_PBE_in_eV": 1.26, "least_direct_gap_by_G₀W₀_from_PBE_in_eV": 1.26, "excess_of_the_least_direct_gap_over_the_band_gap_by_G₀W₀_from_PBE_in_eV": 0}, "structure": {"cell": {"a": 12.758, "b": 7.512, "c": 12.707, "beta": 109.69}, "sites": [["Ag", "4a", 0, 0.0906, 0], ["Ag", "4a", 0.2044, 0.2883, 0.6659], ["In", "4a", 0.0231, 0.4051, 0.3102], ["In", "4a", 0.3406, 0.0632, 0.0084], ["Ge", "4a", 0.2747, 0.2364, 0.2502], ["Se", "4a", 0.0135, 0.2612, 0.4942], ["Se", "4a", 0.1953, 0.0082, 0.8072], ["Se", "4a", 0.1967, 0.2666, 0.0567], ["Se", "4a", 0.2305, 0.4863, 0.3374], ["Se", "4a", 0.3941, 0.2347, 0.6217], ["Se", "4a", 0.4674, 0.2455, 0.2949]], "relaxed_in": "r²SCAN+rVV10", "starting_structure": "a measured one from the Crystallography Open Database"}, "notes_on_the_results": {"notes": ["Band gap by G₀W₀: 1.26 eV, direct, at Γ.", "In PBE, G₀W₀'s two edge states lie 0.42 eV apart. With bare exact exchange in place of PBE's exchange and correlation they would lie 6.7 eV apart, so screening takes back 5.4 eV. The quasiparticles' weights Z are 0.73 at the top and 0.76 at the bottom.", "Convergence: 24 k-points, with the screening and the empty bands cut off at 100 eV, give an unconverged 1.07 eV. Extrapolating the mesh, from 9 and 24 points, changes that by +0.07 eV. Extrapolating the basis, by runs with harder PAW files and cutoffs of up to 260 eV on a coarser mesh, and by a remainder that is fitted to higher cutoffs in small cells, changes it by +0.12 eV. The numerical error is about ±0.08 eV, mostly from the k-mesh."], "on_the_method": {"caveats": ["The numerical error is about ±0.08 eV, mostly from the k-mesh."], "uncertainty_of_the_calculation": {"band gap": "0.08 eV"}}}, "run_times": {"this_calculation": ["G₀W₀@PBE quasiparticle energies with their ground state, 4 runs (22 atoms): from 2.6 min (2 k-points, 1,591 bands, 105 eV screening cutoff) to 25 min (9 k-points, 1,476 bands, 100 eV screening cutoff) on 16 vCPUs, summing to 38 min.", "G₀W₀@PBE quasiparticle energies with their ground state (22 atoms, 2 k-points, 1,476 bands, 100 eV screening cutoff): 4.1 min on 4 vCPUs (AMD EPYC).", "G₀W₀@PBE quasiparticle energies with their ground state, 2 runs (22 atoms): 24 min (2 k-points, 5,647 bands, 260 eV screening cutoff) and 45 min (24 k-points, 1,476 bands, 100 eV screening cutoff) on 60 vCPUs (AMD EPYC).", "r²SCAN+rVV10 single point with band energies, 2 runs (22 atoms, 48 k-points): 18 s (bands at 5 k-points) and 27 s (bands at 3 k-points) on 16 vCPUs.", "r²SCAN single point (22 atoms, 18 k-points): 42 s on 4 vCPUs (AMD EPYC).", "r²SCAN single point (22 atoms, 75 k-points): 28 s on 16 vCPUs (AMD EPYC).", "r²SCAN single point with band energies, 2 runs (22 atoms, 48 k-points): 23 s (bands at 5 k-points) and 80 s (bands at 87 k-points) on 16 vCPUs (AMD EPYC).", "r²SCAN+SOC single point with band energies (22 atoms, 30 k-points, with a search for the band edges over many further k-points): 92 s on 16 vCPUs (AMD EPYC).", "Together these used 81 vCPU-hours."]}}